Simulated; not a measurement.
{"formula": "Ni2RhZn4", "space_group": "I4/mmm", "property": "optical response and colour of a metal", "method": {"name": "r²SCAN", "program": "dft", "known_error": "In our tests on 21 metals, its reflectance near 633 nm missed the measured one by 4 percentage points in the median, but by 19 to 28 in copper, TiN and AuAl₂, and in an earlier test by 38 in VN."}, "notes": ["The spectrum is that of independent particles, without local fields or spin–orbit coupling. The free electrons' damping isn't calculated, but taken as 0.1 eV. The transitions between bands are smeared by 0.1 eV, and their lifetimes, which would smooth peaks and dips, are left out.", "A reflectance is a flat surface's at normal incidence, and the colour is that of its mirror reflection in daylight. They and ε are means over polarisations. The film is free-standing and has that mean ε, and the sunlight is AM1.5G. The sphere is far smaller than the wavelength, and a value for a range is a mean over photon energy.", "The lowest plasmon is taken as the first energy at which ε₁ rises through zero with an ε₂ under 2, or under 5 if that zero is sharp. The strongest peak of energy loss can lie far higher. Over 8 eV ε₁ often grazes zero, so the plasmon can be many eV wide, and another zero could have counted. Its energy hasn't been tested against measurement."], "structure": {"cell": {"a": 5.706, "c": 5.845}, "sites": [["Ni", "4c", 0, 0.5, 0], ["Rh", "2a", 0, 0, 0], ["Zn", "8f", 0.25, 0.25, 0.25]], "relaxed_in": "r²SCAN", "starting_structure": "a calculated one from the Alexandria database"}, "values": {"unscreened_plasma_energy_of_free_electrons_eV": 4.74, "least_unscreened_plasma_energy_over_polarisations_eV": 3.98, "polarisation_of_plasmon_and_onset": "along c", "lowest_plasmon_eV": 13.38, "interband_onset_eV": null, "reflectance_percent": {"450 nm": 47, "550 nm": 62, "633 nm": 65, "650 nm": 65}, "permittivity_at_633_nm": {"ε1": -9.5, "ε2": 18}, "interband_ε2": {"0.5 eV": 47, "0.75 eV": 26, "1 eV": 32, "1.25 eV": 36, "1.5 eV": 27, "2 eV": 17, "3 eV": 8.0, "5 eV": 7.2}, "plasmonic_quality_−ε1/ε2_at_633_nm": 0.52, "colour_CIELAB": {"L*": 83, "a*": -1, "b*": 13, "C*": 13}, "sunlight_absorbed_by_an_opaque_piece_percent": 38, "daylight_through_a_10_nm_film_percent": 31, "width_of_hyperbolic_range_eV": 0.0, "absorption_of_a_small_sphere_in_water_um2_per_um3": {"400 to 700 nm": 24, "700 to 1350 nm": 4.3}, "mean_interband_ε2_from_800_to_2500_nm": 32}, "ground_state": {"method": "r²SCAN", "program": "dft", "energy_above_hull_meV_per_atom": 57, "magnetic_order": "none"}, "notes_on_the_results": {"notes": ["The free electrons' plasma energy is 4.74 eV (4.0 across c and 6.0 along c). The plasmon is given for light polarised along c, where the crystal conducts best. That polarisation's ε₁ first rises through zero at 3.36 eV, but with an ε₂ of 5.7 that is too damped to count as a plasmon. The lowest zero that is sharp, or has little loss, is the plasmon at 13.38 eV.", "Up to 8 eV, the mean ε₂ of the transitions between bands has local peaks of 38 at 1.2 eV and 11 at 4.6 eV. For light polarised along c, the ε₂ of the transitions between bands is already over 1 at 0.3 eV, the lowest energy that is looked at, so no onset is given. A clear window, in which it stays under 1 just above the plasmon, is looked for only where the plasmon lies under 5 eV.", "At 633 nm, depending on the polarisation, it reflects 63% across c and 70% along c, a contrast of 7 points.", "The absorption of a small sphere of it in water has no strong, clear peak between 0.5 and 5 eV, but rises to 72 μm² per μm³ by 5 eV. The sphere's plasmon needs ε₁ near −3.5 and a small ε₂.", "From 0.74 eV to 1.23 eV, ε₁ is negative for one polarisation and positive for another, and that is the widest of several such stretches. But to count as hyperbolic it has to be larger in size than ε₂ in both, and no such range is 0.05 eV wide. Within that stretch it comes nearest at 0.96 eV, where ε is 12 + 35i across c and −22 + 26i along c."]}, "run_times": {"this_property": ["r²SCAN single point with independent-particle optics (7 atoms, 9×9×9 k-mesh, 99 bands, k·p interpolation between the k-points): 82 s on 4 vCPUs (AMD EPYC)."]}}